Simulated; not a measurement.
{"formula": "ScGaO3", "space_group": "P6_3cm", "property": "electronic permittivity and Born charges", "method": {"name": "HSE06 perturbation theory, with the ions held, on the structure from r²SCAN", "program": "our DFT code", "known_error": "In our tests of HSE06 on 19 crystals without moments, the electronic permittivity was typically 2% from the measured one, and at worst 35% too low."}, "notes": ["The indices and the reflectance, at normal incidence, hold well below the gap and above the vibrations, and the polarisability is by Clausius and Mossotti's relation. A single permittivity is a mean over directions, and the single index and the reflectance follow from the mean electronic permittivity. The principal indices are listed lowest first, and the birefringence is their spread.", "Tensors have x along a and y in the plane of a and b, and a Born tensor is that of the atom at its site's listed position, with a row for each direction of the field. An element's sites are numbered in the structure's order.", "The structure's stability wasn't tested in HSE06.", "The remaining notes are on the crystal's structure and ground state.", "The gap in r²SCAN is typically 20 to 30% too narrow, by our tests."], "caution": "The crystal's structure or ground state is in some doubt; see the notes after the results.", "structure": {"cell": {"a": 5.719, "c": 11.507}, "sites": [["Sc", "2a", 0, 0, 0], ["Sc", "4b", "1/3", "2/3", 0.0386], ["Ga", "6c", 0.3339, 0, 0.2731], ["O", "2a", 0, 0, 0.2988], ["O", "4b", "1/3", "2/3", 0.2519], ["O", "6c", 0.306, 0, 0.106], ["O", "6c", 0.3611, 0, 0.438]], "relaxed_in": "r²SCAN", "starting_structure": "a calculated one from the Materials Project"}, "values": {"electronic_permittivity": 3.88, "refractive_index": 1.97, "principal_refractive_indices": [1.962, 1.972, 1.972], "birefringence": 0.01, "reflectance_below_the_gap": 0.106, "electronic_polarisability_Å3_per_formula_unit": 6.35, "electronic_permittivity_tensor": [[3.89, 0, 0], [0, 3.89, 0], [0, 0, 3.85]], "born_charges_e": [{"site": "Sc1", "mean": 3.67, "tensor": [[3.88, 0, 0], [0, 3.88, 0], [0, 0, 3.25]]}, {"site": "Sc2", "mean": 3.7, "tensor": [[3.96, 0.09, 0], [-0.09, 3.96, 0], [0, 0, 3.19]]}, {"site": "Ga", "mean": 3.11, "tensor": [[2.86, 0, -0.14], [0, 2.87, 0], [-0.06, 0, 3.62]]}, {"site": "O1", "mean": -2.16, "tensor": [[-2.21, 0, 0], [0, -2.21, 0], [0, 0, -2.07]]}, {"site": "O2", "mean": -2.15, "tensor": [[-2.22, -0.01, 0], [0.01, -2.22, 0], [0, 0, -2.0]]}, {"site": "O3", "mean": -2.34, "tensor": [[-2.32, 0, -0.18], [0, -2.35, 0], [-0.12, 0, -2.35]]}, {"site": "O4", "mean": -2.31, "tensor": [[-2.23, 0, -0.17], [0, -2.26, 0], [-0.1, 0, -2.45]]}]}, "ground_state": {"method": "r²SCAN", "program": "our DFT code", "energy_above_hull_meV_per_atom": 0, "magnetic_order": "none"}, "notes_on_the_results": {"notes": ["The remaining notes are on the crystal's structure and ground state.", "Only estimates put some other structures of this formula higher, so one may still be lower. They rest partly on a stored DFT result in VASP's r²SCAN, shifted by a fit to the scale of our DFT code's r²SCAN, and partly on a structure that a learned potential relaxed, and DFT didn't."]}, "run_times": {"this_property": ["Our DFT code, HSE06 single point (30 atoms, 18 k-points): 44 s on 16 vCPUs (AMD EPYC).", "Our DFT code, HSE06 DFPT permittivity and Born charges with their ground state (30 atoms, 18 k-points): 6.7 min on 16 vCPUs (AMD EPYC).", "Together these used 2.0 vCPU-hours."]}}